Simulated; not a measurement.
{"formula": "Pb2ZrTiO6", "space_group": "R3m", "property": "a dopant's or impurity's charge states, levels and formation energy", "of": {"defect": "interstitial Si"}, "series": ["Guests between the atoms in Pb2ZrTiO6 (R3m)", "Si between the atoms in different crystals"], "results": {"r²SCAN": {"method": {"name": "r²SCAN supercell at one k-point, searched from several starting structures in PBEsol, corrected for its size, and set against HSE06's band edges, with the energies of the states that are stable or nearly so from a larger supercell of 130 atoms", "program": "VASP 6.6.1 for the supercells and the alignment of the band edges, and our DFT code for the host's permittivities, gap in HSE06 and competing phases, with our own scripts for the search, the relaxations and the size correction", "known_error": "As it's run here, against 10 measured levels of interstitials (all in Si or Ge), this method was 0.08 eV off on average, or 7% of the gap (18% at worst), where guessing mid-gap is 27% off. Any that it didn't find in the gap (2) count as at its edge. That passed our mark. The tests of the method as it's run here weren't blind: the calculation, and our rules for which values count, were refined after results on those cases had been seen, though nothing was fitted to them. Formation energies were checked only for 8 interstitial 3d metals in Si, and were 0.43 eV (16%) from measured ones on average, and mostly too low.", "formation_energies": "They are VASP's, all lowered by 0.17 eV, which is our DFT code's difference from it on single points at a charge of +4, each with its own elements. That is because VASP's PAW files here are lighter."}, "values": {"host_band_gap_in_HSE06_eV": 3.88, "stable_charges": null, "transition_levels": [{"charges": "+4/+2", "above_valence_band_eV": 2.97, "below_conduction_band_eV": 0.9}, {"charges": "+2/+1", "above_valence_band_eV": null, "below_conduction_band_eV": null}], "formation_energy_with_fermi_level_at_valence_band_top_eV": {"+4": -4.89, "+3": -1.67, "+2": 1.06, "+1": null}, "formation_energy_with_fermi_level_in_mid_gap_eV": 2.87, "growth_for_these_energies": {"favours_the_defect": "most", "chemical_potentials_from_elements_at_0_K_eV": {"Si": -4.39}, "in_equilibrium_with": ["the phases into which the crystal would decompose, in its place", "elemental Pb", "solid PbO from the Materials Project", "solid Pb₂SiO₄ from the Materials Project"]}, "capture_of_a_carrier": {"charge_before": 2, "captures": "hole", "zero_phonon_line_eV": 2.73, "relaxation_energy_eV": 1.72, "mean_phonon_energy_meV": null, "huang_rhys_factor": null, "classical_barrier_to_nonradiative_capture_eV": null, "emission_peak_if_radiative_eV": 1.01, "emission_width_at_300_K_eV": null}}, "bader_charges": {"method": "Bader's partition of r²SCAN's density in our DFT code, on VASP's structures and spins, in units of e. They are usually much smaller than formal charges.", "by_the_cell's_charge": {"+4": {"guest": 3.1, "nearest_neighbours": [{"element": "O", "count": 4, "mean_charge": -1.49, "in_the_perfect_crystal": -1.3}]}, "+2": {"guest": 2.41, "nearest_neighbours": [{"element": "O", "count": 3, "mean_charge": -1.55, "in_the_perfect_crystal": -1.31}]}, "0": {"guest": 1.42, "nearest_neighbours": [{"element": "O", "count": 2, "mean_charge": -1.55, "in_the_perfect_crystal": -1.31}]}}}, "second_code": {"method": "Our DFT code repeated the stable states in r²SCAN as single points on VASP's structures and spins, with its own PAW files and its own energies of the elements. It then searched each for a lower electronic state, with the spin free and the atoms held. The structures, the band edges, any change in a larger supercell and any hydrogen-like estimate are taken from the first calculation, so those aren't checked.", "levels_above_valence_band": {"(+4/+2)": {"VASP_eV": 2.97, "dft_eV": 3.0, "difference_as_percent_of_the_gap": 0.6}}, "formation_energy_from_the_elements_in_mid_gap": {"dft_eV": -1.52, "difference_as_percent": -12.5}, "search_by_charge": {"+4": "It found no state more than 0.05 eV lower.", "+2": "It found no state more than 0.05 eV lower.", "0": "It found no state more than 0.05 eV lower."}}}, "HSE06": {"method": {"name": "HSE06 supercell at one k-point, with the atoms relaxed from where r²SCAN left them after a search in PBEsol, and corrected for its size, with r²SCAN's changes of energy in a larger supercell of 130 atoms", "program": "Our DFT code, after the semilocal runs in VASP 6.6.1, with our own scripts for the search, the relaxations and the size correction", "known_error": "As it's run here, against 9 measured levels of interstitials (all in Si or Ge), this method was 0.13 eV off on average, or 12% of the gap (28% at worst), where guessing mid-gap is 26% off. Any that it didn't find in the gap (2) count as at its edge. That missed our pass mark, since it lacked over a fifth of the levels. It gave no value for 1 more. The tests of the method as it's run here weren't blind: the calculation, and our rules for which values count, were refined after results on those cases had been seen, though nothing was fitted to them."}, "values": {"host_band_gap_eV": 3.92, "stable_charges": null, "transition_levels": [{"charges": "+4/+2", "above_valence_band_eV": 3.05, "below_conduction_band_eV": 0.87}, {"charges": "+2/0", "above_valence_band_eV": null, "below_conduction_band_eV": null}]}}, "DD-RSH-CAM": {"method": {"name": "DD-RSH-CAM supercell at one k-point, with the atoms relaxed from where r²SCAN left them after a search in PBEsol, and corrected for its size, with r²SCAN's changes of energy in a larger supercell of 130 atoms", "program": "Our DFT code, after the semilocal runs in VASP 6.6.1, with our own scripts for the search, the relaxations and the size correction", "known_error": "As it's run here, against 9 measured levels of interstitials (all in Si or Ge), this method was 0.23 eV off on average, or 20% of the gap (54% at worst), and mostly too high, where guessing mid-gap is 26% off. Any that it didn't find in the gap (2) count as at its edge. That missed our pass mark, since it lacked over a fifth of the levels. It gave no value for 1 more. The tests of the method as it's run here weren't blind: the calculation, and our rules for which values count, were refined after results on those cases had been seen, though nothing was fitted to them."}, "values": {"host_band_gap_eV": 4.42, "stable_charges": null, "transition_levels": [{"charges": "+4/+2", "above_valence_band_eV": 3.41, "below_conduction_band_eV": 1.01}, {"charges": "+2/0", "above_valence_band_eV": null, "below_conduction_band_eV": null}]}}}, "formation_energy_from_the_elements_in_mid_gap": {"about": "The guest comes from its element at 0 K, and any atom that it replaces returns to its own, so no compound limits their chemical potentials. The Fermi level is in the middle of HSE06's gap, and each method has its own lowest charge there. The elements have r²SCAN's structures and magnetic orders in each method, but for weak moments and moves worth under 0.05 eV, and any change that r²SCAN found in a larger supercell is added in each. Unless it's noted otherwise, the r²SCAN and rev-vdW-DF2 values are VASP's, shifted by our DFT code's difference from it on single points in r²SCAN. The HSE06 value comes from the same code and supercells as its levels, with no dispersion forces. The rev-vdW-DF2 value comes from single points in VASP on r²SCAN's structures and spins, at each charge within 0.5 eV of the lowest in r²SCAN. HSE06's and rev-vdW-DF2's formation energies haven't been checked against measurements.", "r²SCAN": {"program": "VASP, shifted towards our DFT code", "charge": 4, "energy_eV": -1.52}, "HSE06": {"program": "our DFT code", "charge": 4, "energy_eV": -1.73, "by_charge_with_fermi_level_at_valence_band_top_eV": {"+4": -9.57, "+2": -3.47}}, "rev-vdW-DF2": {"program": "VASP, shifted towards our DFT code", "charge": 4, "energy_eV": -0.98}, "agreement": {"on_the_sign": "they agree", "spread_eV": 0.75, "spread_as_percent_of_the_mean_size": 53}}, "explaining_quantities": {"about": "These are for the first supercell, and the charges that came out stable, except those whose energy is only an estimate. Each functional relaxes from the last one's structure, and stops once it's predicted to gain under 8 meV more (16 in r²SCAN, after its first step), so distances may be a few hundredths of an Å off its own minimum, or still the last one's. One k-point can split bonds that should be equal, by as much as 6% for a soft centre in a narrow gap, and so a splitting of that size doesn't show a real distortion. A guest's move off its site may be false too. Orbitals are Kohn–Sham ones at the supercell's one k-point, which misses the band edges, and count from that functional's own valence-band top with no correction for the cell's charge, so they aren't transition levels. The nearest atoms needn't all be bonded.", "host_band_edges_on_r²SCAN's_structure_with_the_mean_potentials_aligned": {"r²SCAN": {"valence_band_top_eV": 0.0, "conduction_band_bottom_eV": 2.99}, "HSE06": {"valence_band_top_eV": -0.43, "conduction_band_bottom_eV": 3.45}}, "host_static_permittivity_in_r²SCAN_principal_values": [30.0, 177.4, 177.4], "r²SCAN": {"moments_and_shares": "within VASP's atomic spheres", "by_charge": {"+4": {"is_settled": false, "nearest_atoms_Å": {"O": [1.69, 1.7, 1.71, 1.72]}, "largest_move_of_a_host_atom_Å": 0.78, "the_cell's_moment_μB": 0, "highest_filled_orbital": {"eV": -0.23, "percent_on_the_guest": 0}, "lowest_empty_orbital": {"eV": 3.02, "percent_on_the_guest": 0}}, "+2": {"is_settled": false, "nearest_atoms_Å": {"O": [1.64, 1.65, 1.65], "Pb": [2.42]}, "largest_move_of_a_host_atom_Å": 1.14, "the_cell's_moment_μB": 0, "highest_filled_orbital": {"eV": 1.17, "percent_on_the_guest": 12}, "lowest_empty_orbital": {"eV": 3.01, "percent_on_the_guest": 0}}, "0": {"is_settled": false, "nearest_atoms_Å": {"O": [1.67, 1.7, 2.48], "Pb": [2.61]}, "largest_move_of_a_host_atom_Å": 0.74, "the_cell's_moment_μB": 0, "highest_filled_orbital": {"eV": 2.36, "percent_on_the_guest": 11}, "lowest_empty_orbital": {"eV": 3.04, "percent_on_the_guest": 0}}}}, "HSE06": {"moments_and_shares": "Hirshfeld's and Voronoi's, in our DFT code", "by_charge": {"+4": {"is_settled": false, "nearest_atoms_Å": {"O": [1.69, 1.69, 1.71, 1.71]}, "largest_move_of_a_host_atom_Å": 0.8, "the_cell's_moment_μB": 0, "highest_filled_orbital": {"eV": -0.21, "percent_on_the_guest": 1}, "lowest_empty_orbital": {"eV": 3.99, "percent_on_the_guest": 1}}, "+2": {"is_settled": false, "nearest_atoms_Å": {"O": [1.64, 1.64, 1.65], "Pb": [2.43]}, "largest_move_of_a_host_atom_Å": 1.18, "the_cell's_moment_μB": 0, "highest_filled_orbital": {"eV": 1.24, "percent_on_the_guest": 17}, "lowest_empty_orbital": {"eV": 3.98, "percent_on_the_guest": 0}}, "0": {"is_settled": false, "nearest_atoms_Å": {"O": [1.67, 1.69, 2.49], "Pb": [2.59]}, "largest_move_of_a_host_atom_Å": 0.73, "the_cell's_moment_μB": 0, "highest_filled_orbital": {"eV": 2.61, "percent_on_the_guest": 19}, "lowest_empty_orbital": {"eV": 3.98, "percent_on_the_guest": 0}}}}, "DD-RSH-CAM": {"moments_and_shares": "Hirshfeld's and Voronoi's, in our DFT code", "by_charge": {"+4": {"is_settled": false, "nearest_atoms_Å": {"O": [1.68, 1.68, 1.7, 1.71]}, "largest_move_of_a_host_atom_Å": 0.82, "the_cell's_moment_μB": 0, "highest_filled_orbital": {"eV": -0.19, "percent_on_the_guest": 2}, "lowest_empty_orbital": {"eV": 4.56, "percent_on_the_guest": 8}}, "+2": {"is_settled": false, "nearest_atoms_Å": {"O": [1.63, 1.63, 1.63], "Pb": [2.44]}, "largest_move_of_a_host_atom_Å": 1.2, "the_cell's_moment_μB": 0, "highest_filled_orbital": {"eV": 1.37, "percent_on_the_guest": 18}, "lowest_empty_orbital": {"eV": 4.63, "percent_on_the_guest": 0}}, "0": {"is_settled": false, "nearest_atoms_Å": {"O": [1.66, 1.68, 2.49], "Pb": [2.62]}, "largest_move_of_a_host_atom_Å": 0.73, "the_cell's_moment_μB": 0, "highest_filled_orbital": {"eV": 2.72, "percent_on_the_guest": 19}, "lowest_empty_orbital": {"eV": 4.64, "percent_on_the_guest": 1}}}}}, "structure": {"host": {"relaxed_in": "r²SCAN", "relaxed_by": "our DFT code", "cell": {"a": 5.734, "c": 14.243}, "sites": [["Pb", "3a", 0, 0, 0], ["Pb", "3a", 0, 0, 0.4975], ["Zr", "3a", 0, 0, 0.7297], ["Ti", "3a", 0, 0, 0.2297], ["O", "9b", 0.1667, 0.8333, 0.2936], ["O", "9b", 0.1768, 0.8232, 0.7988]], "starting_structure": "a calculated one from the Materials Project"}, "defect_in_r²SCAN": {"supercell_vectors_Å": [[5.734, -6.621, -4.748], [-2.867, 8.276, -4.748], [5.734, 6.621, 4.748]], "the_16_nearest_atoms_from_the_guest_by_charge_Å": {"+4, not settled": [["O", 0.03, -1.39, -0.96], ["O", -1.18, 0.74, -0.97], ["O", 1.2, -0.71, 0.99], ["O", 0.01, 1.41, 0.98], ["Pb", -1.68, -0.93, 1.85], ["Pb", 2.05, 1.23, -1.19], ["Zr", -1.48, -0.82, -2.39], ["Ti", 1.58, -2.51, 0.09], ["Ti", -1.42, 2.61, 0.11], ["Zr", 1.53, 0.88, 2.52], ["O", 2.81, -1.67, -1.18], ["O", -2.84, 1.71, 1.13], ["O", -0.03, 3.31, -1.18], ["O", 0.08, -3.35, 1.13], ["O", 2.95, 1.67, 1.12], ["O", -0.08, -0.01, 3.6]], "+2, not settled": [["O", 0.0, -1.49, 0.69], ["O", -1.28, 0.71, 0.75], ["O", 1.27, 0.71, 0.77], ["Pb", -0.06, 0.24, -2.41], ["Ti", 0.0, -0.03, 2.47], ["Zr", 0.03, -3.27, -0.48], ["O", -2.75, -0.07, -1.83], ["Zr", 2.85, 1.62, -0.42], ["Zr", -2.85, 1.65, -0.46], ["O", -1.38, 2.35, -1.93], ["O", 1.38, 2.37, -1.91], ["O", 2.81, -0.01, -1.88], ["O", 1.44, -2.5, -1.86], ["O", -1.4, -0.96, 3.05], ["O", -1.43, -2.58, -1.88], ["O", 1.44, -0.87, 3.11]], "0, not settled": [["O", -1.03, 0.82, -1.03], ["O", 0.22, -1.42, -0.91], ["O", 0.05, 2.13, 1.26], ["Pb", -1.56, -1.16, 1.75], ["O", 2.0, -1.13, 1.39], ["Pb", 2.09, 1.1, -1.3], ["Zr", 1.45, 0.76, 2.15], ["Zr", -1.31, -0.83, -2.47], ["Ti", -1.32, 2.7, 0.08], ["Ti", 1.79, -2.52, 0.07], ["O", -2.74, 1.78, 1.02], ["O", -2.72, -1.73, -1.25], ["O", 0.15, -0.18, 3.5], ["O", 0.42, -3.35, 1.31], ["O", 0.06, 3.41, -1.23], ["O", 0.25, -0.01, -3.62]]}}}, "notes": {"on all the methods": ["Charges from +4 to 0 were calculated, in a supercell of 60 atoms whose images lie 10.0 Å apart. There, at one mean-value k-point, away from Γ, VASP relaxed 100 defect structures with PBEsol, and then, with r²SCAN, the best at each charge that the defect held. A relaxation stops, often at its first step in the second functional, once it is predicted to gain under 4 meV more in the first or 8 meV in the second (16 after its first step), and that gain is counted. One that runs out of steps may have up to 50 meV left. The size correction (after Kumagai and Oba) uses a static permittivity of 30 to 177 by axis. Of the structures in PBEsol, 48 began from random places, at charges of +4, +3, +2 and 0, and twelve of these came to no usable end. Where PBEsol left other forms near the best there, the lowest few were relaxed in r²SCAN too. Last, six in PBEsol began from the best structure of a nearby charge. That stage found no clearly lower state that is counted. Since the first supercell's size can decide between close structures, three more of them, at a charge of +2, were relaxed in r²SCAN in a larger one too. For the charge +2 such a structure lies 0.11 eV (3% of HSE06's gap) below the earlier choice there, and 0.04 eV above it in the first supercell. It takes that one's place in both cells. A structure that was replaced didn't go on to the hybrids, in which it could be the lower.", "At a charge of +2 and 0 at least one starting structure didn't settle, or moved atoms too far out for this cell, and is left out. No run was made at a negative charge, since the search stops where PBEsol shows no level of the defect's own for more electrons, so such a state isn't ruled out.", "Only its likeliest places and some random ones were calculated, so a lower one may have been missed.", "A guest that takes a host atom's site, and leaves that atom between the others, can count as this defect too, but the search often misses such forms. The values aren't compared with those of the two as separate defects, which may cost less.", "Only the nearest neighbours are listed, so longer bonds may be left out.", "Every value leaves out spin–orbit coupling, which in r²SCAN narrows the host's gap by 0.03 eV (1%).", "The host was relaxed with its symmetry kept. On a coarser k-mesh that both codes took, VASP's gap with the supercell's PAW files differs from our DFT code's in HSE06 by −0.056 eV (−1.4%), and in DD-RSH-CAM by +0.013 eV (+0.3%). The conduction-band bottom is set by our DFT code's gap, so depths below it from VASP's cells would change by as much against VASP's own.", "DD-RSH-CAM's share of exact exchange comes from the electronic permittivity in r²SCAN, and wasn't made self-consistent. Fitted to the screening in the random-phase approximation on r²SCAN's bands, its inverse range is 1.40 Å⁻¹.", "The search can still miss a lower structure. In 91 settled defects of a random sample, twelve further random starting structures at each charge that they held lowered the least energy at some Fermi level by over 0.1 eV in 11, in r²SCAN's first supercell. The median of those falls was 0.4 eV (17% of the gap), and the largest 1.9 eV. Counting unstable charges too, 27 of 424 states fell by over 0.1 eV. This record's values include no such further random structures.", "To scale any error here, 0.1 eV is 2.6% of this crystal's gap in HSE06. The tests and other runs of ours that the methods' notes cite mostly used earlier builds of the programs."], "on r²SCAN": ["Aligned by the mean electrostatic potential, HSE06's valence-band top lies 0.43 eV below r²SCAN's, and its conduction-band bottom 0.46 eV above r²SCAN's, whose gap is 2.99 eV with the supercell's settings. Unless it is said below, a deep level stays put while those edges move, so its depth changes by that edge's shift.", "With r²SCAN, VASP also relaxed the states that are stable or nearly so in a larger supercell, of 130 atoms whose images lie 12.8 Å apart, and corrected them likewise. That changed their energies by +0.04 eV at +4, +0.08 eV at +3, −0.01 eV at +2, −0.01 eV at +1 and +0.06 eV at 0. The results include those changes, while the structures and the relaxation that follows a capture are the first cell's. Any other charge takes the change of the nearest one that was repeated, or of that one's earlier structure where the larger cell chose another. Counting from the valence-band top, and with the structures that the larger cell chose, the first cell alone gave (+4/+2) at 3.00 eV; (+2/0) unsettled at 3.51 eV.", "The level (+4/+2) takes more than one electron at once (negative U), and there the charge +3 lies 0.25 eV higher. The level (+2/+1) isn't settled: at a charge of +1, its electron might trap itself in so polar a crystal, and no distortion that would trap it was calculated. It isn't clear whether one of its orbitals shifts with a band edge from r²SCAN to HSE06, which leaves its acceptor level unsettled.", "At a charge of +2, it has 3 O at 1.64 Å, and one Pb atom has moved 1.1 Å away from it. At a charge of +4, it has 4 O at 1.70 Å, and one Pb atom has moved 0.8 Å away from it. At a charge of 0, it has 2 O at 1.67 to 1.70 Å, and 2 O atoms have moved 0.6 to 0.7 Å away from it.", "These energies put the crystal 31 meV per atom above its competing phases of other formulas, so it is taken as level with them, which narrows the chemical potentials' range or fixes them. From its element at 0 K, whatever else that would form, it costs 4.39 eV less.", "At a charge of +2 the defect can capture a hole from the valence-band top, which frees 2.73 eV. The atoms then rearrange, by 28.3 amu^½ Å in mass-weighted distance, and give 1.72 eV to phonons, so the emission peaks at 1.01 eV. Of that relaxation, 0.33 eV is the correction for the cell's size, mostly for the ions' polarisation beyond it. The motion and its forces are only those within the cell. An atom moves by 1.5 Å or more, even to the nearest copy of the final structure. Any error in HSE06's gap passes into these energies. So this capture's relaxation probably includes a step from one well to another, which one pair of parabolas doesn't describe, and no phonon energy, Huang–Rhys factor, barrier or width is given. This capture is at the level (+3/+2), 2.73 eV above the valence-band top and 1.15 eV below the conduction-band bottom. That isn't among the levels above, since the state at a charge of +3 misses being stable by 0.25 eV where it comes nearest. In that state, with one unpaired electron and 54% of the atoms' spin on one Pb, one Si and one Ti, it has 4 O at 1.73 Å, and one Pb atom has moved 0.8 Å away from it. In our tests of an earlier version of this method in GaN, emission peaks were 0.15 to 0.9 eV too low, or 4 to 26% of its gap.", "These further numbers aren't settled. By r²SCAN's own states, at +4, +3, +2, +1 and 0, (+2/0) lies 0.34 eV below the conduction-band bottom, and (+2/+1) lies 0.50 eV inside the conduction band. A carrier in a wide orbital is counted from its band edge there, and moves with it from r²SCAN to HSE06. The energy of so spread an electron depends on the cell. At its one k-point, the perfect crystal's lowest empty level lies 0.07 eV above the conduction-band bottom.", "Whether a charge more negative than +1 is stable isn't known, since that turns on an energy that this method can't give.", "These numbers aren't settled, and are only for information. The charges that came out stable are +4, +2 and 0. With the Fermi level at the valence-band top, the formation energy came out at 4.93 eV or less at a charge of +1 and 8.15 eV at 0. A bound isn't a run's energy, but that of the next charge with a weakly bound carrier added. Counted from the valence-band top, the runs put the level (+2/0) at 3.54 eV.", "O₂ is taken as no richer than at 1000 K and 1 bar, and all else is at 0 K. With the Fermi level less than 1.22 eV above the valence-band top its energy is below zero, so it would form until it had pushed the Fermi level back.", "In such a compound of Pb and Ti, HSE06's gap may be too wide as well as too narrow, and the levels' depths err with it. The edges' error also passes into the formation energies of charged states, and of those with a shallow or localised carrier.", "The chemical potentials rest on energies at 0 K in r²SCAN, by our DFT code, of the elements, the host and any competing phases, each relaxed within its symmetry and searched for lower magnetic states in small cells. Those phases were picked from lists of known and predicted crystals by earlier calculations and learned potentials' estimates, so one may have been missed. Unmeasured cells that seem to be only the host with a little of the guest weren't counted."], "on HSE06": ["Our DFT code then relaxed the perfect cell and six of the defect's structures in HSE06, on the same lattice. The perfect cell's atoms moved by up to 0.04 Å, which gained 0.07 eV, and the defect's structures were given the same moves beforehand. The valence-band top and the gap of 3.92 eV are HSE06's by our DFT code for the crystal's own cell, whose atoms were relaxed likewise, but on a k-mesh and with its symmetry kept. That widened the gap by 0.04 eV.", "At each structure's end our DFT code searched for a lower electronic state, with the net spin free. The atoms were held in that search, so it can miss a state that is lower only once they have moved. For the states that count it found none more than 0.03 eV lower.", "With r²SCAN, VASP also relaxed the states that are stable or nearly so in a larger supercell, of 130 atoms whose images lie 12.8 Å apart, and corrected them likewise. That changed their energies by +0.04 eV at +4, +0.08 eV at +3, −0.01 eV at +2, −0.01 eV at +1 and +0.06 eV at 0. HSE06 wasn't run in that cell, and its energies at those charges are given the same changes. Any other charge takes the change of the nearest one that was repeated, or of that one's earlier structure where the larger cell chose another.", "As the Fermi level rises through the gap, the defect's charge seems to go from +4 to +2, then 0. (+4/+2) lies 3.05 eV above the valence-band top and 0.87 eV below the conduction-band bottom. It takes more than one electron at once (negative U), and there the charge +3 lies 0.39 eV higher. (+2/0) isn't settled: at a charge of +1, its electron might trap itself in so polar a crystal, and no distortion that would trap it was calculated. Whatever that state's energy, the charges +2 and 0 cross 3.70 eV above the valence-band top and 0.22 eV below the conduction-band bottom. The charge of 0 may not be stable at all, since the state at a charge of +1 may lie lower. No negative state was found to be stable in the gap.", "Counting from the valence-band top, the study from r²SCAN's energies, in HSE06's gap of 3.88 eV on r²SCAN's structure, has (+4/+2) at 2.97 eV; (+2/0) unsettled at 3.54 eV. Not all of that study's levels are settled.", "At a charge of +2, it has 3 O at 1.64 Å, and one Pb atom has moved 1.2 Å away from it. At a charge of +4, it has 4 O at 1.70 Å, and one Pb atom has moved 0.8 Å away from it. At a charge of 0, it has 2 O at 1.68 Å, and 2 O atoms have moved 0.6 to 0.7 Å away from it.", "The defect's own relaxation in HSE06 gained 0.05 eV at +4, 0.05 eV at +3, 0.06 eV at +2, 0.07 eV at +1 and 0.08 eV at 0.", "The following capture's numbers are only for information, and aren't settled, since one of its two states isn't counted as stable. At a charge of +2 the defect can capture a hole from the valence-band top, which frees 2.66 eV. The atoms then rearrange, by 28.4 amu^½ Å in mass-weighted distance, and give 1.75 eV to phonons, so the emission peaks at 0.91 eV. Of that relaxation, 0.37 eV is the correction for the cell's size, mostly for the ions' polarisation beyond it. The motion and its forces are only those within the cell. An atom moves by 1.5 Å or more, even to the nearest copy of the final structure. Any error in HSE06's gap passes into these energies. So this capture's relaxation probably includes a step from one well to another, which one pair of parabolas doesn't describe, and no phonon energy, Huang–Rhys factor, barrier or width is given. This capture is at the level (+3/+2), 2.66 eV above the valence-band top and 1.26 eV below the conduction-band bottom. That isn't among the levels above, since the state at a charge of +3 misses being stable by 0.39 eV where it comes nearest. In that state, with one unpaired electron and 45% of the atoms' spin on one Pb and one Si, it has 4 O at 1.73 Å, and one Pb atom has moved 0.8 Å away from it.", "These further numbers aren't settled. By HSE06's own states, at +4, +3, +2, +1 and 0, (+2/+1) lies 0.30 eV inside the conduction band.", "In such a compound of Pb and Ti, HSE06's gap may be too wide as well as too narrow, and the levels' depths err with it."], "on DD-RSH-CAM": ["Our DFT code then relaxed the perfect cell and six of the defect's structures in DD-RSH-CAM, on the same lattice. The perfect cell's atoms moved by up to 0.06 Å, which gained 0.17 eV, and the defect's structures were given the same moves beforehand. The valence-band top and the gap of 4.42 eV are DD-RSH-CAM's by our DFT code for the crystal's own cell, whose atoms were relaxed likewise, but on a k-mesh and with its symmetry kept. That widened the gap by 0.05 eV. DD-RSH-CAM's share of exact exchange falls from 100% at short range to 16% at long range, which is the inverse of the crystal's electronic permittivity, and is half way between at 0.3 Å. Where a band edge is made of d levels whose shell isn't full, DD-RSH-CAM's gap can be far too wide: by 1 to 3 eV in the monoxides from MnO to NiO (Liu et al., 2020, J. Phys.: Condens. Matter 32, 015502). In our tests it is 0.7 eV too wide in TiO₂, whose shell is empty, and in LiCoO₂, whose cobalt has no moment, it is 6.5 eV where HSE06 gives 4.2.", "At each structure's end our DFT code searched for a lower electronic state, with the net spin free. The atoms were held in that search, so it can miss a state that is lower only once they have moved. For the states that count it found none more than 0.03 eV lower.", "With r²SCAN, VASP also relaxed the states that are stable or nearly so in a larger supercell, of 130 atoms whose images lie 12.8 Å apart, and corrected them likewise. That changed their energies by +0.04 eV at +4, +0.08 eV at +3, −0.01 eV at +2, −0.01 eV at +1 and +0.06 eV at 0. DD-RSH-CAM wasn't run in that cell, and its energies at those charges are given the same changes. Any other charge takes the change of the nearest one that was repeated, or of that one's earlier structure where the larger cell chose another.", "As the Fermi level rises through the gap, the defect's charge seems to go from +4 to +2, then 0. (+4/+2) lies 3.41 eV above the valence-band top and 1.01 eV below the conduction-band bottom. It takes more than one electron at once (negative U), and there the charge +3 lies 0.43 eV higher. (+2/0) isn't settled: at a charge of +1, its electron might trap itself in so polar a crystal, and no distortion that would trap it was calculated. Whatever that state's energy, the charges +2 and 0 cross 4.06 eV above the valence-band top and 0.36 eV below the conduction-band bottom. The charge of 0 may not be stable at all, since the state at a charge of +1 may lie lower. No negative state was found to be stable in the gap.", "Counting from the valence-band top, the study from r²SCAN's energies, in HSE06's gap of 3.9 eV, has (+4/+2) at 2.97 eV; (+2/0) unsettled at 3.54 eV. That puts (+4/+2) 0.91 eV below HSE06's conduction-band bottom. Not all of that study's levels are settled.", "At a charge of +2, it has 3 O at 1.63 Å, and one Pb atom has moved 1.2 Å away from it. At a charge of +4, it has 4 O at 1.69 Å, and one Pb atom has moved 0.8 Å away from it. At a charge of 0, it has 2 O at 1.67 Å, and 2 O atoms have moved 0.6 to 0.7 Å away from it.", "The defect's own relaxation in DD-RSH-CAM gained 0.11 eV at +4, 0.12 eV at +3, 0.13 eV at +2, 0.17 eV at +1 and 0.19 eV at 0.", "The following capture's numbers are only for information, and aren't settled, since one of its two states isn't counted as stable. At a charge of +2 the defect can capture a hole from the valence-band top, which frees 2.98 eV. The atoms then rearrange, by 28.8 amu^½ Å in mass-weighted distance, and give 1.74 eV to phonons, so the emission peaks at 1.24 eV. Of that relaxation, 0.37 eV is the correction for the cell's size, mostly for the ions' polarisation beyond it. The motion and its forces are only those within the cell. An atom moves by 1.5 Å or more, even to the nearest copy of the final structure. Any error in DD-RSH-CAM's gap passes into these energies. So this capture's relaxation probably includes a step from one well to another, which one pair of parabolas doesn't describe, and no phonon energy, Huang–Rhys factor, barrier or width is given. This capture is at the level (+3/+2), 2.98 eV above the valence-band top and 1.44 eV below the conduction-band bottom. That isn't among the levels above, since the state at a charge of +3 misses being stable by 0.43 eV where it comes nearest. In that state, with one unpaired electron and 44% of the atoms' spin on one Pb and one Si, it has 4 O at 1.72 Å, and one Pb atom has moved 0.8 Å away from it.", "These further numbers aren't settled. By DD-RSH-CAM's own states, at +4, +3, +2, +1 and 0, (+2/+1) lies 0.22 eV inside the conduction band."]}, "run_times": ["HSE06 single point, with a search for lower states, in our DFT code, 2 runs (60 to 61 atoms): 232 to 247 s each on 8 vCPUs (AMD EPYC).", "HSE06 relaxation, with a search for lower states, in our DFT code, 8 runs (60 to 61 atoms): 218 to 1,748 s each on 8 vCPUs (AMD EPYC, Intel Xeon).", "HSE06 band edges of the host in our DFT code (10 atoms): 26 s on 16 vCPUs (AMD EPYC).", "HSE06 relaxation of the host's own cell in our DFT code (10 atoms): 149 s on 8 vCPUs (Intel Xeon).", "HSE06 band edges of the host in our DFT code (10 atoms): 80 s on 8 vCPUs (Intel Xeon).", "DD-RSH-CAM single point, with a search for lower states, in our DFT code, 2 runs (60 to 61 atoms): 442 to 562 s each on 8 vCPUs (AMD EPYC).", "DD-RSH-CAM relaxation, with a search for lower states, in our DFT code, 8 runs (60 to 61 atoms): 348 to 4,490 s each on 8 vCPUs (AMD EPYC, Intel Xeon).", "DD-RSH-CAM band edges of the host in our DFT code (10 atoms): 46 s on 16 vCPUs (AMD EPYC).", "DD-RSH-CAM relaxation of the host's own cell in our DFT code (10 atoms): 126 s on 8 vCPUs (AMD EPYC).", "DD-RSH-CAM band edges of the host in our DFT code (10 atoms): 94 s on 8 vCPUs (AMD EPYC).", "HSE06 single point of a reference in our DFT code (2 atoms): 11 s on 8 vCPUs (AMD EPYC).", "r²SCAN single point, with a search for lower states, in our DFT code, 4 runs (60 to 61 atoms): 36 to 126 s each on 8 vCPUs (AMD EPYC, Intel Xeon).", "r²SCAN single point of a reference in our DFT code (2 atoms): 3 s on 8 vCPUs (AMD EPYC)."]}